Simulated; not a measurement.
{"formula": "Gd6RhCl10", "space_group": "P-1", "property": "refractive index and optical absorption", "method": {"name": "r²SCAN+rVV10 by independent particles, moved to HSE06's gap, without excitons, local fields, phonons or spin–orbit coupling", "program": "dft", "known_error": "In our test on pyrite, in which so large a shift was set by d levels, this method put the edge of absorption over 1 eV too high."}, "notes": ["The onsets share the error of HSE06's gap. In our tests on 13 compounds of Ru, Rh or Os without moments, to which it gave under 2.3 eV, HSE06's gap was always wider than the measured one, by 0.35 eV on average.", "The remaining notes are on the crystal's structure and ground state.", "r²SCAN+rVV10 can choose the wrong magnetic order, or give one to a crystal that really has none."], "caution": "Some of these results are doubtful; see the notes after them.", "values": {"refractive_index_at_long_wavelengths": 2.74, "electronic_permittivity": 7.5, "refractive_index_at_589_nm": 1.91, "refractive_index_at_589_nm_by_polarisation": {"at 32° from a": 1.6, "nearly perpendicular to the ab plane": 1.91, "at 27° from b": 2.25}, "birefringence_at_long_wavelengths": 0.42, "birefringence_at_589_nm": 0.655, "abbe_number": null, "onset_of_direct_absorption_at_1_per_μm_eV": 0.66, "onset_above_band_gap_eV": 0.12, "onset_of_direct_absorption_at_10_per_μm_eV": 1.39, "direct_absorption_at_589_nm_per_μm": 19, "efficiency_of_an_ideal_solar_cell_0.5_μm_thick_by_direct_absorption_percent": 14.8}, "structure": {"cell": {"a": 7.123, "b": 8.847, "c": 8.781, "alpha": 110.52, "beta": 108.3, "gamma": 96.9}, "sites": [["Gd", "2i", 0.0185, 0.8937, 0.6872], ["Gd", "2i", 0.1391, 0.7465, 0.0535], ["Gd", "2i", 0.3918, 0.2057, 0.1625], ["Rh", "1a", 0, 0, 0], ["Cl", "2i", 0.0968, 0.8341, 0.3744], ["Cl", "2i", 0.1869, 0.6339, 0.7315], ["Cl", "2i", 0.2569, 0.4572, 0.0771], ["Cl", "2i", 0.3786, 0.2884, 0.4814], ["Cl", "2i", 0.4411, 0.0774, 0.8268]], "relaxed_in": "r²SCAN+rVV10", "starting_structure": "a guess, made by putting other elements into another crystal's structure, and relaxing or resizing it with learned potentials"}, "ground_state": {"method": "r²SCAN+rVV10", "program": "dft", "energy_above_hull_meV_per_atom": 21, "magnetic_order": "antiferromagnetic"}, "notes_on_the_results": {"notes": ["The shift to HSE06's gap, of 0.37 eV, is probably set by d or f levels. It would then be false for the other transitions, and this spectrum far from the real one.", "Every transition is moved up by 0.37 eV, which makes the least direct gap 0.66 eV, as in HSE06. The band gap in HSE06 is 0.54 eV, and without phonons nothing is absorbed between the two.", "The transition across r²SCAN+rVV10's least direct gap is weak: its Kane energy 2|p|²/m is 0.02 eV, as a mean over polarisations. No transition at that point up to 3.0 eV higher has a mean Kane energy of 1 eV.", "Some polarisation reaches 1 per μm at 0.66 eV, and at 0.98 eV all of them do, a spread of 0.33 eV. The first polarisation lies at 10° from a and the last at 24° from c, 87° apart. In between, the strongest absorption falls back to 0.01 per μm, at 0.87 eV.", "Up to 8 eV, the mean ε₂, smoothed by 0.1 eV, has 5 peaks, of which the lowest in energy and the most prominent are 2.1 at 0.7 eV, 5.3 at 1.7 eV, 2.7 at 2.9 eV and 3.5 at 4.0 eV.", "Light of 589 nm lies above the direct gap, so the index there is the real part of a complex one, which we haven't tested and which can change fast with the wavelength. The mean index doesn't rise from 656 nm to 486, where it is 2.15 and 1.96, so it has no Abbe number.", "Sunlight (AM1.5G) offers 65.5 mA/cm² above the band gap of 0.54 eV, of which a film 500 nm thick on a mirror, with no reflection at its front, absorbs 58.9 by direct transitions. With only the radiative loss of a perfect absorber with that gap, a film's efficiency would be 14.8%. That is as uncertain as the absorption near the edge.", "The shift exceeds the gap that it corrects, so the strength of the absorption near the edge is uncertain. Where that absorption is strong, the index is uncertain too, even at long wavelengths. In a magnet one shift for all transitions is crude, and those within an ion's own shell, which colour many such crystals, are missing. r²SCAN+rVV10 misplaces the f levels of Gd, so the transitions from or to them are unreliable.", "The remaining notes are on the crystal's structure and ground state.", "In r²SCAN+rVV10, a gap as narrow as this crystal's is often half the real one, or less."]}, "run_times": {"this_property": ["HSE06 single point with band energies, 3 runs (34 atoms, 6 k-points, spin-polarised): from 4.5 min (bands at 7 k-points) to 5.6 min (bands at 14 k-points) on 32 vCPUs (Intel Xeon), summing to 15 min.", "PBEsol+U single point, 2 runs (34 atoms, 4 k-points, spin-polarised): 33 to 39 s each on 4 vCPUs (Intel Xeon).", "PBEsol+U search for the lowest filling of the orbitals (34 atoms, 4 k-points, spin-polarised, light settings): 3.0 min on 4 vCPUs (Intel Xeon).", "r²SCAN+rVV10 single point with independent-particle optics (34 atoms, 126 k-points, 517 bands, k·p interpolation between the k-points, spin-polarised): 15 min on 32 vCPUs (Intel Xeon).", "r²SCAN+rVV10 single point with independent-particle optics (34 atoms, 126 k-points, 1 k-point for the optics, 197 empty bands, spin-polarised): 13 min on 32 vCPUs (Intel Xeon).", "Together these used 23 vCPU-hours."]}}